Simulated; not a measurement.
{"step": "CH3CH2O* → CH3CHO* + H*", "face": "Ir(111)", "about": "Part of a network of reactions for the thermal atomic layer deposition of Ir on itself. The slab was cut from the crystal at rev-vdW-DF2's lattice (a = 3.859 Å), and is 11.1 Å thick, with its lowest 67% of atoms held. In rev-vdW-DF2's tests of this slab with Cl, CO and an adatom, a finer k-mesh than the energies' moved an energy of adsorption by up to 0.02 eV (1.0%), a wider cell (where the site was the same) by 0.05 eV (2.3%), and more held layers by 0.06 eV (2.9%), where the percentages are of those energies' mean size.", "method": "Plane-wave PAW DFT in our DFT code. rev-vdW-DF2 made the structures and vibrations, from starts that learned potentials proposed, and r²SCAN+rVV10, optB88-vdW and RPBE are single points on those structures. optB88-vdW is close kin to rev-vdW-DF2, so their agreement shows little, and RPBE has no dispersion, so it binds large fragments too weakly. A star marks what is adsorbed. Each fragment is alone in its cell on a clean face, where a film that grows is crowded and rough. Energies are electronic, with no zero-point energy unless they say so. The slab is Ir96, with its lowest 64 atoms held, in a cell of 1.03 nm² by 30 Å, with a dipole correction. Its k-mesh is 2×2 shifted for structures and 3×3 shifted for energies, which are extrapolated from a Gaussian smearing of 0.2 eV. Each energy had a search for lower electronic states. rev-vdW-DF2's also tested for a magnet, and the other methods have spin only where it found one. Wavenumbers are with the slab held still, so by the reduced mass the stretch of a bond to one of its atoms is too low, by up to about half where that atom is much the lighter. Reactants and products are each at their lowest found, and apart, from runs that aren't among those timed here. Atoms count as bonded within 1.22 times the sum of their covalent radii plus 0.1 Å, and hollows of different stacking aren't told apart.", "search": "The learned potential PET-MAD began 18 scans and 40 guesses with the bonds half made, and refined the lowest, which it also tried at 24 other places. Another learned potential climbed from 32 copies of the lowest tops. DFT tried 3 of the lowest paths, and a lower one may exist. Moves between sites and conformers are taken to be faster than the step. One calculator jumped between all these structures, which is the likely cause of any warning on its trajectory's energy.", "known_errors": ["Against 15 barriers of small molecules on Ru, Rh, Ir and NiAl, derived from measurements (three are those of functionals that match molecular beams, one of them RPBE), the mean absolute error was 0.41 eV (46% of the mean size) in rev-vdW-DF2, 0.50 (55%) in r²SCAN+rVV10, 0.35 (39%) in optB88-vdW and 0.16 (18%) in RPBE. On average rev-vdW-DF2 put the 7 from the gas 0.56 eV (77%) too low, the 5 splittings on the surface 0.29 eV (31%) too low and the 3 recombinations 0.28 eV (22%) too high. In rev-vdW-DF2, 29 differences between them of over 0.2 eV (0.87 on average) were 58% off, and 86% had the right sign. So rev-vdW-DF2 missed our pass mark (0.2 eV and 25%, with differences under 50% off and 85% right in sign). RPBE met it. Trends between faces are barely tested. No measured case had a halogen, a precursor or a large ligand, or was on Mo or a silicide.", "A random 162 steps were searched again on PET-MAD alone, about three times as hard and from another seed. In rev-vdW-DF2 its top was over 0.1 eV lower (about 14% of a typical barrier) in 24, and that much higher in 11. Only 10 of the lower ones were converged saddles that lead to the products, and those were at most 0.5 eV lower.", "As a test of the program alone, VASP made r²SCAN+rVV10 single points on the same structures for 1099 steps of smaller fragments without spin. Its barriers differed from our DFT code's by a mean 0.004 eV (0.6% of their mean size), and by at most 0.03."], "outcome": "The top is a saddle that was converged on DFT's forces, with a negative curvature along its mode. DFT relaxations from its two sides gave the structures before and after it. Those could stop at 0.05 eV/Å, so either may be a shelf and no true minimum.", "top_above_the_reactants_eV": {"rev-vdW-DF2": 0.19, "r²SCAN+rVV10": 0.19, "optB88-vdW": 0.23, "RPBE": 0.09, "range": "0.14 eV, 80% of their mean size (0.04 eV without RPBE)"}, "reaction_energy_eV": {"rev-vdW-DF2": -0.36, "r²SCAN+rVV10": -0.42, "optB88-vdW": -0.29, "RPBE": -0.2, "range": "0.22 eV, 69% of their mean size (0.13 eV without RPBE)", "signs": "agree"}, "rates": {"about": "By transition-state theory, at kT/h over the highest in free energy of the top and the two sides, with no tunnelling, diffusion or count of equivalent paths. Where two fragments meet, a constant is per site, and is to be multiplied by both coverages. The adsorbate's atoms vibrate harmonically on a rigid slab, with imaginary modes and those under 50 cm⁻¹ raised to that, which understates the entropy of what is loosely bound.", "°C": [200, 300, 400], "forward": {"rev-vdW-DF2_zero_point_change_to_the_top_eV": -0.17, "rev-vdW-DF2_prefactor_over_the_top_at_300_°C_per_s": "4.6e+12", "log10_rate_constant_per_s": {"rev-vdW-DF2": [12.5, 12.6, 12.6], "r²SCAN+rVV10": [12.4, 12.5, 12.6], "optB88-vdW": [12.0, 12.2, 12.3], "RPBE": [13.0, 13.1, 13.1], "range": [1.0, 0.9, 0.8], "range_without_RPBE": [0.5, 0.4, 0.3]}}, "backward": {"rev-vdW-DF2_zero_point_change_to_the_top_eV": -0.03, "rev-vdW-DF2_prefactor_over_the_top_at_300_°C_per_s": "2.6e+13", "log10_rate_constant_per_s": {"rev-vdW-DF2": [7.9, 8.9, 9.6], "r²SCAN+rVV10": [7.2, 8.3, 9.1], "optB88-vdW": [8.2, 9.1, 9.8], "RPBE": [10.1, 10.8, 11.3], "range": [2.9, 2.5, 2.2], "range_without_RPBE": [1.0, 0.8, 0.7]}}}, "in_rev-vdW-DF2": {"apart": {"CH3CH2O*": "O to 3 Ir", "CH3CHO*": "C to 1 Ir; O to 2 Ir", "H*": "H to 1 Ir"}, "along_the_path": {"before": {"eV_against_the_top_on_the_structures_mesh": -0.07, "parting_C5–H7_Å": 1.2, "bonded": "H to 1 Ir; O to 1 Ir"}, "top": {"eV_against_the_top_on_the_structures_mesh": 0.0, "parting_C5–H7_Å": 1.52, "bonded": "H to 1 Ir; O to 1 Ir"}, "after": {"eV_against_the_top_on_the_structures_mesh": -0.33, "parting_C5–H7_Å": 2.92, "bonded": "H to 1 Ir; O to 1 Ir"}}, "at_the_top": {"bonds_to_the_slab_Å": {"H7–Ir(s)": [1.7], "O8–Ir(s)": [2.07]}, "own_bonds_Å": {"C1–H2": 1.1, "C1–H3": 1.1, "C1–H4": 1.1, "C1–C5": 1.5, "C5–H6": 1.11, "C5–O8": 1.29}, "bader_charge_e": -0.19, "bader_charges_e": {"C1": 0.03, "H2": 0.04, "H3": 0.03, "H4": 0.04, "C5": 0.73, "H6": 0.05, "H7": -0.08, "O8": -1.03}, "work_function_eV": {"clean": 5.75, "with_it": 4.94}, "d_band_centre_of_the_bonded_atoms_when_clean_eV": -2.13, "largest_move_of_a_slab_atom_Å": 0.08, "wavenumbers_cm-1": "547i 55 112 165 175 228 296 350 549 732 893 948 1064 1098 1244 1340 1354 1420 1422 1624 2800 2940 3014 3049", "structure_Å": "C1 0.00 0.00 3.92; H2 0.06 0.76 4.72; H3 -0.84 -0.67 4.15; H4 0.94 -0.57 3.91; C5 -0.21 0.71 2.62; H6 -1.23 1.11 2.42; H7 -0.45 -0.51 1.74; O8 0.79 1.36 2.13; Ir(s) -0.59 -0.69 0.05; Ir(s) 0.78 1.69 0.08"}}, "run_times": ["a search for a fragment's poses with the learned potential PET-MAD (104 atoms): 699 s on 16 vCPUs (AMD EPYC).", "a search for a step's saddles with the learned potential PET-MAD (104 atoms): 1,673 s on 16 vCPUs (AMD EPYC).", "rev-vdW-DF2 search for a saddle and its ends in our DFT code, with the learned potential PET-MAD choosing the steps, 2 runs (104 atoms): 925 to 1,339 s each on 16 vCPUs (AMD EPYC).", "rev-vdW-DF2 relaxation of a slab in our DFT code (96 atoms): 58 s on 16 vCPUs (AMD EPYC).", "rev-vdW-DF2 single point on a slab in our DFT code, with a search for lower electronic states, 3 runs (96 to 104 atoms): 37 to 818 s each on 16 vCPUs (AMD EPYC).", "r²SCAN+rVV10 single point on a slab in our DFT code, with a search for lower electronic states, 2 runs (96 to 104 atoms): 276 to 425 s each on 16 vCPUs (AMD EPYC).", "optB88-vdW single point on a slab in our DFT code, with a search for lower electronic states, 2 runs (96 to 104 atoms): 70 to 118 s each on 16 vCPUs (AMD EPYC).", "RPBE single point on a slab in our DFT code, with a search for lower electronic states, 2 runs (96 to 104 atoms): 52 to 125 s each on 16 vCPUs (AMD EPYC).", "searches for saddles and their ends with a learned potential, and not DFT (104 atoms): 10 s on one shared H100.", "rev-vdW-DF2 force constants of an adsorbate by finite differences in our DFT code, 2 runs (104 atoms): 937 to 1,060 s each on 16 vCPUs (AMD EPYC)."]}